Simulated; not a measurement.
{"formula": "CrFe3", "space_group": "Immm", "property": "relaxed structure and formation energy", "method": {"name": "r²SCAN", "program": "dft", "known_error": "On magnetic metals in our tests, it missed measured formation enthalpies by 0.08 eV per atom and volumes by 2% on average. Its competing phases and elements may have used any of our builds. Put on one zero, their energies agreed within 0.13 meV per atom in nine of ten, but about one magnetic run in fifty ended in another state."}, "notes": ["A learned potential took the relaxation's first steps, and DFT finished it. No distortion of lower symmetry was looked for, except any that an order of spins or orbitals brings, so the crystal may be unstable against one.", "The hull is built from a list of measured and predicted phases of these elements, in the same method. Most of those were relaxed by a learned potential and then loosely by DFT, which in a few left the potential's cell as it was.", "In our tests the cohesive energies of 22 transition metals missed by 0.4 eV per atom on average, and a compound carries its elements' errors in proportion.", "The states at the Fermi level are averaged over about 0.1 eV.", "A label such as Fe1 counts that element's sites, in the structure's order.", "The formation energy is relative to antiferromagnetic bcc Cr and ferromagnetic bcc Fe.", "r²SCAN puts the magnetic metals Cr, Fe and Co too low in energy beside many of their compounds, so one that has been made can seem unstable, most of all where that element is among its competing phases. In our tests, the formation energies of CoSb, Co₂P, Zr₂Co, HfCo₂, FeGe, FeSi and Cr₃Si lay about 0.1 to 0.2 eV per atom above measured ones, but those of Pt's alloys with Cr or Fe (CrPt₃, FePt, FePt₃ and Fe₃Pt) lay about as far below.", "r²SCAN can give a metal moments that are too large, or that the real one lacks, and can choose the wrong order."], "structure": {"cell": {"a": 2.917, "b": 4.012, "c": 8.078}, "sites": [["Cr", "2a", 0, 0, 0], ["Fe", "2c", 0.5, 0.5, 0], ["Fe", "4j", 0.5, 0, 0.2526]], "relaxed_in": "r²SCAN", "before_relaxation": {"source": "a calculated one from the Alexandria database", "space_group": "Immm", "cell": {"a": 2.901, "b": 3.969, "c": 7.975}, "sites": [["Cr", "2a", 0, 0, 0], ["Fe", "2c", 0.5, 0.5, 0], ["Fe", "4j", 0.5, 0, 0.2494]]}}, "values": {"formation_energy_eV_per_atom": 0.122, "energy_above_hull_meV_per_atom": 122, "cohesive_energy_eV_per_atom": 4.25, "band_gap_eV": 0.0, "states_at_fermi_level_per_eV_per_atom": 0.73, "unenhanced_sommerfeld_coefficient_mJ_per_K2_per_mol_of_atoms": 1.71, "density_g_per_cm3": 7.71, "volume_Å3_per_atom": 11.82, "magnetic_order": "ferrimagnetic", "kind_of_order_is_decided_in_this_method": true, "net_moment_μB_per_formula_unit": 5.45, "dimensions_of_bonding": 3, "is_polar": false, "nearest_neighbours_Å": {"Fe–Fe": 2.47, "Cr–Fe": 2.48}, "neighbours": {"Cr": "12 Fe (4 at 2.48, 4 at 2.51 and 4 at 2.83 Å) and 2 Cr at 2.92 Å", "Fe1": "10 Fe (4 at 2.47, 4 at 2.86 and 2 at 2.92 Å) and 4 Cr at 2.48 Å", "Fe2": "10 Fe (6 at 2.47 to 2.48 and 4 at 2.86 to 2.92 Å) and 4 Cr (2 at 2.51 and 2 at 2.83 Å)"}, "lowest_mixture_of_other_formulas": [{"formula": "Fe", "share_of_atoms": 0.75}, {"formula": "Cr", "share_of_atoms": 0.25}], "energy_above_that_mixture_meV_per_atom": 122}, "notes_on_the_results": {"notes": ["Another structure of this formula, one from Alexandria in space group Cmmm, lies 1 meV per atom below the crystal, which counts as a tie, and its volume is about 3% smaller."]}, "run_times": {"relaxation_and_ground_state": ["The learned potential PET-OMat, first guess at the structure, which DFT may not use (4 atoms): 8 s on 4 vCPUs (Intel Xeon).", "r²SCAN single point (4 atoms, 192 k-points, spin-polarised): 32 s on 4 vCPUs (Intel Xeon).", "r²SCAN relaxation, 4 runs (spin-polarised): from 11 s (4 atoms, 960 k-points, 6 steps) to 42 s (8 atoms, 448 k-points, 12 steps) on 16 vCPUs (Intel Xeon), summing to 1.9 min.", "r²SCAN single point, 20 runs (light settings): from 8 s (4 atoms, 648 k-points) to 67 s (4 atoms, 648 k-points, spin-polarised) on 4 vCPUs (Intel Xeon), summing to 6.6 min.", "r²SCAN single point, 3 runs (8 atoms, spin-polarised): from 9 s (384 k-points, light settings) to 35 s (990 k-points) on 16 vCPUs (Intel Xeon), summing to 54 s.", "r²SCAN single point with band energies (4 atoms, 4,320 k-points, bands at 639 k-points, spin-polarised): 24 s on 16 vCPUs (Intel Xeon).", "Together these used 79 vCPU-minutes."]}}